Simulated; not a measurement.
{"title": "Selective deposition: the packing of a layer of PhPO₃H₂ [phenylphosphonic acid] on bare Mo(110)", "series": [{"series": "Selective deposition: a layer of PhPO₃H₂ [phenylphosphonic acid] on each surface", "what_changes": "the surface"}, {"series": "Selective deposition: a layer of each inhibitor on bare Mo(110)", "what_changes": "the inhibitor"}], "layer": "a layer of PC₆H₆O₃ from PhPO₃H₂, held by C–Mo and O–Mo bonds", "equation": "PhPO₃H₂ → PC₆H₆O₃* + ½ H₂", "notation": "A star marks what is bound to the surface.", "method": {"slab": "The slab was cut from the bulk crystal, with 4 atomic layers. The lowest 2 are held at the bulk's places. Its pattern was then repeated in a wider cell. For this record DFT relaxed all but the 44 held atoms of the slab's 88 (Mo₈₈), in a periodic cell of 12.96 by 13.34 Å at 117° (1.54 nm²) that is 27.5 Å high.", "dft": "Plane-wave PAW DFT, with a cutoff of 540 eV (around which the plane waves fade out), a 2×2 mesh of k-points shifted from Γ by 0.5 and 0.5 of a step, Gaussian smearing of 0.2 eV and a dipole correction. Each gas is one molecule in a box, at the same cutoff. Structures were converged on r²SCAN+rVV10's own forces, nearly always to 0.04 eV/Å, and to 0.1 unless a doubt says otherwise, by our optimiser, in which a learned potential only chooses the next point. Each energy is then a single point with a search for lower electronic states, magnetic ones included. The values in optB88-vdW, rev-vdW-DF2 and RPBE are such single points on r²SCAN+rVV10's structures, and not those methods' own minima or saddles. RPBE has no dispersion term, so can put a state that dispersion binds, as it does a large adsorbed molecule, far too high.", "form": "Its form is the product of a first reaction on the clean face: scission of its O–H bond. Our rule on r²SCAN+rVV10's rates picked it as the likeliest to last, of the forms that were calculated. The hydrogen that it leaves on the face is taken to go as H₂, with no barrier calculated. The fragment may well go on to lose more, which this layer leaves out.", "search": "Molecules were added one at a time, from 405 starts in all, which the potential PET-MAD (PET-MAD-S 1.6, learned from r²SCAN without spin), with D3(BJ) added, relaxed and ranked. The molecules could change their sites, and evenly spaced starts were tried too. The best were also annealed from 450 K with a second learned potential. At each listed coverage DFT took a few steps from the best few of each search, and relaxed the lowest. A lower packing may exist."}, "known_errors": ["This method's transition states missed our check against measurements: r²SCAN+rVV10 put 18 of 19, mostly of small molecules on silicon and metals, lower against the gas than experiments do, and was off by 0.38 eV on average (76% of their mean size, or 3.7 decades in a rate at 250 °C), and rev-vdW-DF2 by 0.30 eV (59%). A second check judged r²SCAN+rVV10's mean errors by pass marks that we fixed beforehand. Its measurements are mostly of small molecules, and its desorptions mostly of weakly bound ones, near 200 K. The 55 free-energy barriers to desorption from metals were 22% off, mostly too high, which passes, but is no better than guessing one value for all (rev-vdW-DF2 was 30% off, mostly too low, and misses). Without Au and Ag r²SCAN+rVV10's error is 32%, which would miss. The 31 on bare oxides and graphite were 18% off, which passes (rev-vdW-DF2 was 29% off, and misses). The 20 prefactors of desorption were 1.5 decades off, mostly too high, which only just passes, but is no better than guessing one value for all. The 16 free-energy barriers to a first reaction on metals were 26% off, mostly too low, which misses (rev-vdW-DF2 was 26% off, mostly too low, and misses). The 14 free-energy barriers to a layer's decomposition on metals were 51% off, mostly too high, which misses, and is no better than guessing one value for all (rev-vdW-DF2 was 50% off, and misses). The worst was four times too high, in a perfect layer that left its fragments no free site, and 3 more layers gave no value. The 10 chances that a precursor reacts at a collision were 4.2 decades off, too high in 8, which misses, and is no better than guessing one value for all (rev-vdW-DF2 was 4.0 decades off, too high in 8, and misses). About half of those references are our estimates from the dose that saturates a face, whereas the calculation is for its best site. The 12 chances that H₂ or CH₄ reacts at a collision with a metal were 1.6 decades off, too high in 12, which passes (rev-vdW-DF2 was 1.0 decades off, too high in 10, and passes). The 43 full layers' densities were 27% off, which misses. On metals the outcome was right for 42 of 43 molecules that react on heating, and 18 of 27 that leave whole, which misses. Another 5 of its slowest cases hadn't ended. No rate was checked for a precursor of Mo, Ru or Hf, on a native oxide, or for any precursor on a layer.", "Of 30 random early layers that were searched again, twice as hard and from another seed, 28 (nine on conductors) were compared in r²SCAN+rVV10, as the other two had since been given another form. The full layer's count changed in 10 (36%), by one molecule in seven and by two in three, so its density is rough. At the same coverage the mean energy of adding moved by 0.05 eV on average (4% of its mean size), either way. The first molecule's moved by over 0.1 eV in five, and by 0.69 eV (32%) at most.", "Every molecule takes one form, that of the first on the clean face, and counts only if it lies about as close to the face as that. Later reactions, such as further bonds to the face or cross-links, are left out, as are the barriers to adding each molecule. The cell holds a whole number of molecules, so the density comes in steps of 0.65 per nm². A real layer has disorder and gaps that so small a cell can't show.", "Energies are electronic ones, extrapolated to no smearing, with no zero-point, thermal or entropy terms and no spin–orbit coupling. They hold for this slab and coverage, and the slab's size wasn't varied for this case.", "These are calculated steps on ideal slabs, and no forecast of whether or where a film grows, even where the methods agree. A rule that we built on such steps called 22 of 50 published cases of selective deposition rightly (44%), where always saying “no selectivity” gets 25."], "coverages": {"about": "An energy of adding is the equation's, for each molecule that was added since the row before, and is negative where that is favourable. Heights are those of each molecule's top atom above the clean face's four highest heavy atoms. The hidden share and the widest opening (a circle's diameter) are of the molecules' van der Waals spheres, seen from straight above. The spacing is the mean distance to the nearest molecule's foot. Charges are Bader's, for each molecule's largest fragment. All but the energies are r²SCAN+rVV10's.", "in_order": [{"molecules": 0, "per_nm2": 0.0, "dipole_e_Å": 0.1, "work_function_eV": 4.76}, {"molecules": 1, "per_nm2": 0.7, "energy_of_adding_eV": {"r²SCAN+rVV10": -5.24, "rev-vdW-DF2": -4.83, "optB88-vdW": -4.67, "RPBE": -2.52}, "bonds_to_the_face": {"O–Mo": {"for_each_molecule": 2.0, "mean_Å": 2.1}, "C–Mo": {"for_each_molecule": 9.0, "mean_Å": 2.42}}, "heights_Å": [4.6], "spacing_Å": 13.0, "hidden_share": 0.3, "widest_opening_Å": 7.5, "charge_e": -1.86, "dipole_e_Å": 0.65, "work_function_eV": 4.11}, {"molecules": 2, "per_nm2": 1.3, "bonds_to_the_face": {"O–Mo": {"for_each_molecule": 3.0, "mean_Å": 2.26}, "P–Mo": {"for_each_molecule": 1.0, "mean_Å": 3.05}, "C–Mo": {"for_each_molecule": 10.0, "mean_Å": 2.45}}, "heights_Å": [4.3, 4.6], "spacing_Å": 7.3, "hidden_share": 0.6, "widest_opening_Å": 7.0, "charge_e": -1.91, "dipole_e_Å": 1.03, "work_function_eV": 3.63}, {"molecules": 3, "per_nm2": 2.0, "is": "the full layer", "bonds_to_the_face": {"O–Mo": {"for_each_molecule": 2.7, "mean_Å": 2.24}, "P–Mo": {"for_each_molecule": 1.0, "mean_Å": 3.06}, "C–Mo": {"for_each_molecule": 10.0, "mean_Å": 2.45}}, "heights_Å": [4.4, 4.6, 4.7], "spacing_Å": 6.6, "hidden_share": 0.89, "widest_opening_Å": 1.1, "charge_e": -1.95, "dipole_e_Å": 1.2, "work_function_eV": 3.42}, {"molecules": 4, "per_nm2": 2.6, "is": "one more than the full layer", "bonds_to_the_face": {"O–Mo": {"for_each_molecule": 2.5, "mean_Å": 2.22}, "P–Mo": {"for_each_molecule": 0.8, "mean_Å": 2.94}, "C–Mo": {"for_each_molecule": 7.2, "mean_Å": 2.45}}, "heights_Å": [4.2, 4.4, 4.7, 7.5], "spacing_Å": 4.8, "hidden_share": 0.97, "widest_opening_Å": 0.6, "charge_e": -1.59, "dipole_e_Å": 1.02, "work_function_eV": 3.63}]}, "full_layer": {"criterion": "By our own criterion the layer is full once further molecules would each gain over 2.0 eV less than the first, on average. That is, roughly and within bounds of our own, how much more weakly a molecule could bind and still be taken up and stay at 200 °C.", "molecules": 3, "per_nm2": 2.0, "count_by_each_method_among_the_listed_coverages": {"r²SCAN+rVV10": 3, "rev-vdW-DF2": 3, "optB88-vdW": 3, "RPBE": 3}}, "values": [{"quantity": "the energy of adding the first molecule", "eV": {"r²SCAN+rVV10": -5.24, "rev-vdW-DF2": -4.83, "optB88-vdW": -4.67, "RPBE": -2.52}, "agreement": "The slab's 3 methods with dispersion agree on the sign, and span 0.57 eV, or 11% of r²SCAN+rVV10's value. RPBE, without dispersion, has the same sign as r²SCAN+rVV10."}, {"quantity": "the mean energy of adding a molecule, up to the full layer", "eV": {"r²SCAN+rVV10": -5.4, "rev-vdW-DF2": -4.94, "optB88-vdW": -4.8, "RPBE": -2.41}, "agreement": "The slab's 3 methods with dispersion agree on the sign, and span 0.60 eV, or 11% of r²SCAN+rVV10's value. RPBE, without dispersion, has the same sign as r²SCAN+rVV10."}], "notes": ["On a 3×3 mesh of k-points, r²SCAN+rVV10 moves the first molecule's energy by -0.02 eV (0%).", "On a 3×3 mesh of k-points, r²SCAN+rVV10 moves the full layer's mean energy by +0.03 eV (1%)."], "structure": {"about": "The full layer as r²SCAN+rVV10 relaxed it, in Å, without the hydrogens on carbon. The vacuum lies along +z.", "cell_in_the_plane": [[12.96, 0.0], [-6.1, 11.86]], "molecules": ["O -1.91 12.77 14.57; P -2.33 11.39 15.13; O -3.70 10.97 14.54; O -2.50 11.51 16.70; C -1.10 10.21 14.79; C -1.42 8.80 14.70; C -0.35 7.82 14.77; C 1.02 8.23 14.91; C 1.34 9.62 14.76; C 0.29 10.62 14.67; H -3.32 11.96 16.96", "O 8.17 1.46 14.84; P 9.56 0.98 15.29; O 10.06 -0.39 14.83; O 9.47 0.81 16.88; C 10.74 2.18 14.81; C 12.17 1.87 14.72; C 13.15 2.90 14.87; C 12.73 4.28 14.66; C 11.33 4.64 14.85; C 10.36 3.59 14.72; H 8.83 1.43 17.26", "O 8.60 7.20 14.84; P 7.20 7.64 15.29; O 6.67 9.00 14.82; O 7.34 7.75 16.88; C 6.05 6.40 14.81; C 4.61 6.69 14.73; C 3.64 5.63 14.85; C 4.09 4.26 14.63; C 5.49 3.93 14.84; C 6.45 4.99 14.72; H 6.67 8.34 17.25"], "atoms_of_the_face_that_they_are_bonded_to": "Mo 6.12 6.48 12.65; Mo 4.15 11.30 12.73; Mo 3.44 5.91 12.67; Mo 7.94 1.59 12.71; Mo 1.54 10.77 12.60; Mo 1.15 8.06 12.69; Mo 0.78 5.38 12.57; Mo 5.70 3.79 12.67; Mo 5.33 1.14 12.62; Mo -1.11 10.22 12.60; Mo -1.53 7.53 12.62; Mo -1.89 4.84 12.67; Mo 3.02 3.22 12.55; Mo 2.69 0.56 12.65; Mo -3.88 9.75 12.61; Mo 8.81 7.07 12.72; Mo 0.36 2.71 12.68; Mo 6.50 9.19 12.73; Mo 10.64 2.15 12.65"}, "run_times": ["search for a layer's packing with the learned potential PET-MAD and D3(BJ), 7 runs (104 to 200 atoms): 359 to 1,290 s each on 32 vCPUs (AMD EPYC).", "r²SCAN+rVV10 relaxation, with the learned potential PET-MAD choosing the steps, 3 runs (88 to 120 atoms): 124 to 542 s each on 16 vCPUs (AMD EPYC, Intel Xeon).", "r²SCAN+rVV10 single point, with a search for lower electronic states, 9 runs (88 to 200 atoms): 1,276 to 4,707 s each on 16 vCPUs (AMD EPYC, Intel Xeon).", "anneals by molecular dynamics, and relaxations with a learned potential, and not DFT, 6 runs (104 to 200 atoms): 123 to 153 s each on one shared H100.", "r²SCAN+rVV10 start of a relaxation, with the learned potential PET-MAD choosing the steps, 30 runs (104 to 200 atoms): 183 to 2,274 s each on 16 vCPUs (AMD EPYC, Intel Xeon).", "r²SCAN+rVV10 relaxation of a molecule in the DFT code, with the learned potential PET-MAD choosing the steps, 2 runs (2 to 17 atoms): 11 to 45 s each on 8 vCPUs (AMD EPYC, Intel Xeon).", "r²SCAN+rVV10 single point of a molecule in the DFT code, with a search for lower electronic states, 2 runs (2 to 17 atoms): 20 to 147 s each on 8 vCPUs (AMD EPYC, Intel Xeon).", "search for a layer's weakest molecule with the learned potential PET-MAD and D3(BJ) (136 atoms): 56 s on 16 vCPUs (Intel Xeon).", "rev-vdW-DF2 single point, with a search for lower electronic states, 6 runs (88 to 152 atoms): 695 to 2,754 s each on 16 vCPUs (AMD EPYC, Intel Xeon).", "optB88-vdW single point, with a search for lower electronic states, 6 runs (88 to 152 atoms): 589 to 2,066 s each on 16 vCPUs (AMD EPYC, Intel Xeon).", "RPBE single point, with a search for lower electronic states, 6 runs (88 to 152 atoms): 611 to 2,422 s each on 16 vCPUs (AMD EPYC, Intel Xeon).", "rev-vdW-DF2 single point of a molecule in the DFT code, with a search for lower electronic states, 2 runs (2 to 17 atoms): 18 to 35 s each on 8 vCPUs (AMD EPYC).", "optB88-vdW single point of a molecule in the DFT code, with a search for lower electronic states, 2 runs (2 to 17 atoms): 16 to 66 s each on 8 vCPUs (AMD EPYC, Intel Xeon).", "RPBE single point of a molecule in the DFT code, with a search for lower electronic states, 2 runs (2 to 17 atoms): 9 to 80 s each on 8 vCPUs (AMD EPYC, Intel Xeon).", "r²SCAN+rVV10 single point, with a search for lower electronic states, 3 runs (88 to 136 atoms): 725 to 1,250 s each on 32 vCPUs (AMD EPYC, Intel Xeon)."]}